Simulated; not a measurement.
{"formula": "Ru2CrSn", "space_group": "Fm-3m", "property": "surface energy and work function", "of": {"face": "(1 1 1)", "terminations": ["0.25 Cr (out of Cr), with 0.75 Ru (out of Ru) at 0.89 Å and Sn at 1.79 Å beneath it as cut", "0.25 Ru (out of Ru), with 0.75 Cr (out of Cr) at 0.89 Å and Ru at 1.79 Å beneath it as cut"]}, "method": {"name": "r²SCAN on a slab", "program": "dft", "known_error": "In our r²SCAN tests on four faces of Fe and Ni, work functions were 0.25 to 1.0 eV too low, and Fe's mean surface energy matched measurement; other magnets' are untested."}, "notes": ["Those differ slightly, which adds to the error of any difference between the runs, and can by itself fail a check.", "The slab was started in the crystal's magnetic order, and no other was tried at the face.", "The surface stress is rough: in our test on one face of a metal, it went from 0.8 to 1.9 N/m with the mesh and the thickness.", "The moments are sizes, for each element's outermost atoms, however deep those lie. Each is within a sphere whose radius is about 0.4 of its atom's shortest bond, so a change in that bond at the face changes the value by that alone.", "The cut isn't flat, but goes round some atoms.", "The slab's two sides differ, so its energy and stress are their means, and any pair of numbers is in the order of the terminations.", "The slab is bare and stoichiometric. A learned potential (PET-OMat) chose its cut and starting positions, from which r²SCAN relaxed it, with its middle held. A reconstruction may have been missed, and no other thickness was tried.", "The values leave out spin–orbit coupling.", "The remaining notes are on the crystal's structure and ground state.", "r²SCAN can give a metal moments that are too large, or that the real one lacks, and can choose the wrong order."], "values": {"mean_surface_energy_J_per_m2": 2.57, "work_function_eV": [3.85, 3.93], "mean_tensile_surface_stress_averaged_over_directions_N_per_m": 0.6, "outer_atoms_move_out_from_slab_middle_A": [{"Cr": -0.28}, {"Ru": -0.28}], "moment_within_spheres_of_topmost_atoms_μB": [{"Cr": 3.07}, {"Cr": 3.12}], "their_moment_within_spheres_in_the_crystal_μB": [{"Cr": 2.57}, {"Cr": 2.57}]}, "structure": {"cell": {"a": 6.189}, "sites": [["Ru", "8c", 0.25, 0.25, 0.25], ["Cr", "4a", 0, 0, 0], ["Sn", "4b", 0.5, 0.5, 0.5]], "relaxed_in": "r²SCAN", "starting_structure": "a calculated one from the Materials Cloud three-dimensional crystals database, as copied in the data set Massive Atomic Diversity", "slab": {"atoms": 48, "thickness_A": 10.7, "surface_cell": {"a": 7.58, "b": 8.75, "gamma": 90.0}}}, "ground_state": {"method": "r²SCAN", "program": "dft", "energy_above_hull_meV_per_atom": 0, "magnetic_order": "antiferromagnetic"}, "notes_on_the_results": {"notes": ["The cut breaks 21.1 Ru–Cr (2.68 Å), 18.1 Cr–Sn (3.09 to 3.10 Å), 18.1 Ru–Ru (3.09 to 3.10 Å) and 15.1 Ru–Sn (2.68 Å) bonds per nm², for the two new faces together.", "Another cut of this face gives 2.57 J/m², as the mean of its two sides.", "The remaining notes are on the crystal's structure and ground state.", "Spin–orbit coupling takes the ground state's density of states at the Fermi level from 0.04 to 0.43 per eV per atom."]}, "run_times": {"this_property": ["The learned potential PET-OMat, first guess at the structure, which DFT may not use (16 atoms): 8 s on 4 vCPUs (Intel Xeon).", "The learned potential PET-OMat, screening and relaxations of candidate slabs, 3 runs (at most 96 atoms): from 33 s (1 face) to 2.4 min (7 faces) on 16 vCPUs (AMD EPYC), summing to 4.0 min.", "r²SCAN relaxation in a fixed cell, 3 runs (spin-polarised, cell with vacuum, 5 steps): from 1.8 min (32 atoms, 36 k-points) to 2.4 min (48 atoms, 25 k-points) on 16 vCPUs (AMD EPYC), summing to 6.5 min.", "r²SCAN single point, 8 runs (spin-polarised): from 79 s (16 atoms, 891 k-points) to 12 min (48 atoms, 56 k-points, cell with vacuum) on 16 vCPUs (AMD EPYC), summing to 34 min.", "r²SCAN relaxation in a fixed cell, with its SCF unconverged (48 atoms, 25 k-points, spin-polarised, cell with vacuum, 2 steps): 1.9 h on 16 vCPUs (AMD EPYC).", "r²SCAN relaxation in a fixed cell (48 atoms, 25 k-points, spin-polarised, cell with vacuum, 10 steps): 7.8 h on 32 vCPUs (Intel Xeon).", "r²SCAN relaxation in a fixed cell (48 atoms, 25 k-points, spin-polarised, cell with vacuum, 6 steps): 60 min on 16 vCPUs (AMD EPYC).", "Together these used 308 vCPU-hours.", "These runs were for 5 cuts of its faces together."]}}